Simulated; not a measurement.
{"formula": "Cs3MnZr7Cl20", "space_group": "R-3c", "property": "effective masses", "method": {"name": "r²SCAN+rVV10 without spin–orbit coupling or phonons, as the bare bands' conductivity masses, averaged over each edge's carriers at 300 K", "program": "The DFT code and BoltzTraP2 26.3.1"}, "notes": ["A carrier's mass is the harmonic mean over directions.", "The distance to the next band is the least at one k-point, among the states within 0.1 eV of the edge.", "A density-of-states mass gives the effective density of states at 300 K, and can lie under the conductivity mass where a band isn't parabolic.", "Spin–orbit coupling splits a degenerate valence top, and can make the holes' density-of-states mass lighter.", "Values are capped at 50 mₑ. A heavier mass is only rough, and the interpolation's noise can make it far too light.", "The remaining notes are on the crystal's structure and ground state.", "The gap of a halide in r²SCAN+rVV10 is typically 25 to 35% too narrow, by our tests."], "caution": "Some of these results are doubtful; see the notes after them.", "values": {"electron_mass_mₑ": "over 50", "electron_masses_by_direction_mₑ": {"in the ab plane": "over 50", "along c": 40}, "electron_density_of_states_mass_mₑ": 18, "effective_density_of_conduction_states_at_300_K_per_cm3": 1.9e+21, "conduction_bottom_at": "Γ", "distance_to_the_next_conduction_band_eV": 0.0, "hole_mass_mₑ": 3.0, "hole_masses_by_direction_mₑ": {"in the ab plane": 3.3, "along c": 2.6}, "hole_density_of_states_mass_mₑ": 4.6, "effective_density_of_valence_states_at_300_K_per_cm3": 2.5e+20, "valence_top_at": "Γ", "distance_to_the_next_valence_band_eV": 0.0}, "structure": {"cell": {"a": 12.791, "c": 35.066}, "sites": [["Cs", "18d", 0.5, 0, 0], ["Mn", "6b", 0, 0, 0], ["Zr", "6a", 0, 0, 0.25], ["Zr", "36f", 0.0032, 0.1547, 0.0399], ["Cl", "12c", 0, 0, 0.1798], ["Cl", "18e", 0.1856, 0, 0.25], ["Cl", "18e", 0.6611, 0, 0.25], ["Cl", "36f", 0.0033, 0.1648, 0.9149], ["Cl", "36f", 0.0044, 0.4973, 0.1667]], "relaxed_in": "r²SCAN+rVV10", "starting_structure": "a calculated one from the Materials Project"}, "ground_state": {"method": "r²SCAN+rVV10", "program": "dft", "energy_above_hull_meV_per_atom": 3, "magnetic_order": "none"}, "notes_on_the_results": {"notes": ["Electrons, whose edge lies at Γ: 130 mₑ in the ab plane and 40.2 along c, with a harmonic mean of 74. Their density-of-states mass, with all bands and valleys, is 18.2 mₑ. Two bands meet at the edge, to within 5 meV.", "Two bands meet at the valence top, to within 5 meV."], "on_the_method": {"known_error": "We have no test on bands as narrow as its electrons' and holes', whose masses depend strongly on the functional, and whose real carriers often hop as small polarons."}}, "run_times": {"this_property": ["r²SCAN+rVV10 single point with band energies, 6 runs (62 atoms, 9 k-points): from 22 s (bands at 2 k-points) to 15 min (bands at 320 k-points) on 16 vCPUs, summing to 32 min.", "BoltzTraP2, band interpolation and Boltzmann transport (62 atoms, 12 bands, 135 irreducible k-points): 2 s on 4 vCPUs (Intel Xeon).", "Together these used 8.5 vCPU-hours."]}}